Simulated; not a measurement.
{"formula": "FeRh6Ga5", "space_group": "Cmmm", "property": "magnetic ground state among collinear orders", "method": {"name": "r²SCAN", "program": "dft", "known_error": "On metals of V to Ni other than oxides and halides in our tests, it told rightly whether a magnet has a net moment or is an antiferromagnet in 82 of 96, made strong magnets' net moments 14% too large on average, and gave moments to 13 of 22 that have no magnetic order. Its competing phases and elements may have used any of our builds. Put on one zero, their energies agreed within 0.13 meV per atom in nine of ten, but about one magnetic run in fifty ended in another state."}, "notes": ["The moments are spins alone, and a site's is that within a sphere whose radius is about 0.4 of its atom's shortest bond.", "A label such as Rh1 counts that element's sites, in the structure's order.", "Plain r²SCAN's moments in the antiferromagnetic metals that we tested were about right where the measured ones are large, but 1 to 2 μB too high where those are about 2 μB or less. Plain r²SCAN also gives moments, small or large, to many metals that have no magnetic order."], "caution": "Some of these results are doubtful; see the notes after them.", "values": {"magnetic_order": "antiferromagnetic", "kind_of_order_is_decided_in_this_method": true, "net_moment_μB_per_formula_unit": 0.0, "site_moments_μB": {"Fe": [3.38, -3.38], "Rh1": [0.25, -0.25], "Rh2": [0.11, -0.11]}, "list_of_orders": [{"order": "the ground state's order (spins opposed in none of the Fe–Fe pairs at 4.24 Å, none at 5.98 Å and all at 6.72 Å)", "energy_meV_per_magnetic_atom": -23}, {"order": "parallel spins", "energy_meV_per_magnetic_atom": 0}, {"order": "spins opposed in none of the Fe–Fe pairs at 4.24 Å, all at 5.98 Å and all at 6.72 Å", "energy_meV_per_magnetic_atom": 1.1}, {"order": "spins opposed in all of the Fe–Fe pairs at 4.24 Å, all at 5.98 Å and half at 6.72 Å", "energy_meV_per_magnetic_atom": 11.4}]}, "structure": {"cell": {"a": 4.239, "b": 12.746, "c": 5.985}, "sites": [["Fe", "2a", 0, 0, 0], ["Rh", "4l", 0, 0.5, 0.2529], ["Rh", "8n", 0, 0.1679, 0.2506], ["Ga", "2d", 0, 0, 0.5], ["Ga", "4i", 0, 0.337, 0], ["Ga", "4j", 0, 0.3334, 0.5]], "relaxed_in": "r²SCAN", "starting_structure": "a calculated one from the Alexandria database"}, "ground_state": {"method": "r²SCAN", "program": "dft", "energy_above_hull_meV_per_atom": 0}, "notes_on_the_results": {"notes": ["By their coarse meshes of k-points, the list's energies can be several meV off.", "Spins are parallel out to 5.98 Å, and opposed in all of the Fe–Fe pairs at 6.72 Å and in none at 7.33 Å. The spins form alternating (010) layers, 6.4 Å apart.", "This is the lowest state found from seven collinear starts. The list's distances and energies, per Fe, are from rougher runs with fewer k-points, on the structure relaxed from parallel spins. With the full k-points, and relaxed only where that promised a gain, this state lies 28 meV per Fe below parallel spins. Relaxing this order promised next to no gain, so its structure is the one to which the parallel start relaxed. The list leaves out further states, from +17.7 up."]}}